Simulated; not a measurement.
{"formula": "Pu3I7Br", "space_group": "P3m1", "property": "band gap", "method": {"name": "HSE06, without phonons or spin–orbit coupling", "program": "dft", "known_error": "In our tests HSE06 gave no result for about one crystal in 500."}, "notes": ["The remaining notes are on the crystal's structure and ground state.", "A partly filled 5f shell has several states in r²SCAN, and a calculation can end in one that is up to 0.1 eV per atom above the lowest, with another gap and another ranking of the magnetic orders. In our tests, r²SCAN's volumes for metals with moments on plutonium ran from 6% too small to 10% too large. In our tests, r²SCAN put plutonium's dihalides, Pu₂Cl₅ and Pu₂Br₅ 50 to 150 meV per atom below mixtures of the metal and the trihalide. That is doubtful, since a study of the phase diagram of Pu and PuCl₃ found no lower chloride (Los Alamos report LADC-5728).", "The ground state's moments on plutonium are the spins alone, without the orbital moments that spin–orbit coupling brings. The real moments on plutonium, and their order, may be quite different, and in many such metals they vanish.", "Without a U, r²SCAN+rVV10 can turn an insulating oxide or halide with moments into a metal.", "r²SCAN+rVV10 can give a metal moments that are too large, or that the real one lacks, and can choose the wrong order."], "caution": "The crystal's structure or ground state is in some doubt; see the notes after the results.", "values": {"band_gap_eV": null}, "structure": {"cell": {"a": 8.934, "c": 6.841}, "sites": [["Pu", "3d", 0.1688, 0.8312, 0], ["I", "1a", 0, 0, 0.2678], ["I", "3d", 0.4978, 0.5022, 0.2623], ["I", "3d", 0.8327, 0.1673, 0.7479], ["Br", "1b", "1/3", "2/3", 0.772]], "relaxed_in": "r²SCAN+rVV10", "starting_structure": "a calculated one from the Alexandria database"}, "ground_state": {"method": "r²SCAN+rVV10", "program": "dft", "energy_above_hull_meV_per_atom": 29, "band_gap_eV": 0.0, "magnetic_order": "ferrimagnetic", "kind_of_order_is_decided_in_this_method": false}, "notes_on_the_results": {"notes": ["HSE06 gave no result. The electrons did not reach self-consistency.", "The remaining notes are on the crystal's structure and ground state.", "Its opposed Pu moments are equal, as in an antiferromagnet, and it counts as ferrimagnetic only because the cell that was calculated lacks the symmetry that relates their sites in the structure that is given.", "In its magnetic order, a distortion strains the crystal by up to 0.5% and shifts atoms by up to 0.03 Å, which is averaged out in the structure that is given.", "The ground state's Fermi level lies less than 0.1 eV above a gap of about 0.5 eV, with 2 electrons between them for every 22 atoms. Spin–orbit coupling, which is left out, splits the 5f bands of plutonium, and DFT can miss strong correlation in them, so the real states at the Fermi level may be quite different."]}, "run_times": {"this_property": ["HSE06 single point with band energies, with its SCF unconverged, 2 runs (22 atoms, 8 k-points, bands at 6 k-points, spin-polarised): 4.0 to 6.9 min each on 32 vCPUs (Intel Xeon).", "PBEsol+U single point, with its SCF unconverged, 2 runs (22 atoms, 4 k-points, spin-polarised): 8.9 to 14 min each on 4 vCPUs (Intel Xeon).", "PBEsol+U single point, 2 runs (22 atoms, 4 k-points, spin-polarised): 3.3 to 5.0 min each on 16 vCPUs.", "PBEsol+U single point (22 atoms, 4 k-points, spin-polarised): 75 s on 4 vCPUs (AMD EPYC).", "PBEsol+U search for the lowest filling of the orbitals (22 atoms, 4 k-points, spin-polarised, light settings): 32 min on 16 vCPUs (Intel Xeon).", "HSE06 single point with band energies, unfinished (22 atoms, 8 k-points, bands at 6 k-points, spin-polarised): 10 h on 32 vCPUs (Intel Xeon).", "Together these used 338 vCPU-hours."]}}